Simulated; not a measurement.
{"formula": "NaC3O3", "space_group": "Fddd", "property": "orbital make-up of the electronic states", "method": {"name": "r²SCAN, with Löwdin's projections of the states", "program": "our DFT code", "known_error": "In our tests on 61 crystals, our DFT code and VASP agreed within 0.05 eV on a centre and 1 point on a share nine times in ten, but another choice of orbitals often changes a share by 10 to 60% of itself, and typically moves a centre by 0.1 eV, or by 0.3 for an early metal's d and 0.7 for a metal's p."}, "notes": ["Our DFT code projects the states on free atoms' orbitals, made orthogonal by Löwdin's method, and our own script averages over energy, so counts and shares are approximate.", "A shell's centre is the mean energy of the middle 80% of its filled states, over all its element's atoms, and its marks are the means around their 10% and 90% points. Its count includes its share of the bonds, so a formally empty shell has one too.", "What a shell has below the lowest energy that is counted, as in the 2s bands of N, O and F, is left out, so its count can be short.", "Energies are from the valence-band top, and states are counted down to −12 eV. A shell may have gaps between its marks, so its centre is a mean and needn't be a level. Weight in a distant band can pull a mark far out, and the centre too.", "The shares of the highest filled and the lowest empty state are means over any states that are degenerate with them. Those within 0.3 eV can differ, since a flatter band nearby can outweigh that state.", "The rest of the states lies in shells that aren't named, such as most elements' outer s, or in no orbital, as between the atoms. Most metals' empty p shells aren't projected on, so their neighbours' counts and shares take in part of that weight."], "structure": {"origin_choice": 2, "cell": {"a": 7.901, "b": 11.34, "c": 14.253}, "sites": [["Na", "16f", 0.125, 0.2713, 0.125], ["C", "16g", 0.125, 0.125, 0.5216], ["C", "32h", 0.0354, 0.368, 0.9264], ["O", "16g", 0.125, 0.125, 0.4343], ["O", "32h", 0.0781, 0.3568, 0.2814]], "relaxed_in": "r²SCAN", "starting_structure": "a measured one from the Crystallography Open Database"}, "values": {"filled_shells": {"C 2p": {"electrons_per_atom": 2.0, "centre_eV": -6.4, "lower_mark_eV": -9.9, "upper_mark_eV": -1.6}, "O 2p": {"electrons_per_atom": 4.6, "centre_eV": -4.16, "lower_mark_eV": -7.3, "upper_mark_eV": -1.2}}, "shares_within_0.3_eV_of_the_valence_band_top_percent": {"O 2p": 65, "C 2p": 31, "the rest": 4}, "shares_within_0.3_eV_of_the_conduction_band_bottom_percent": {"C 2p": 51, "O 2p": 47, "the rest": 3}, "shares_of_the_highest_filled_state_percent": {"O 2p": 66, "C 2p": 30, "the rest": 4}, "shares_of_the_lowest_empty_state_percent": {"C 2p": 52, "O 2p": 46, "the rest": 2}}, "ground_state": {"method": "r²SCAN", "program": "our DFT code", "energy_above_hull_meV_per_atom": 268, "magnetic_order": "none"}, "notes_on_the_results": {"notes": ["The remaining notes are on the crystal's structure and ground state.", "At its size, the gap in r²SCAN is typically 20 to 40% too narrow, by our tests, and can be under half the real one."]}, "run_times": {"this_property": ["Our DFT code, r²SCAN single point with density of states (28 atoms, 5×5×5 k-mesh, 10×10×10 k-mesh for the density of states): 37 s on 16 vCPUs (AMD EPYC)."]}}